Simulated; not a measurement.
{"formula": "Y2PtSi2", "space_group": "C2/m", "property": "plasma frequency and Fermi velocity", "method": {"name": "r²SCAN", "program": "The DFT code and BoltzTraP2 26.3.1", "known_error": "In our tests on 28 metals, its plasma frequencies missed the measured ones by 13% in the median and were mostly too high, most of all in the magnets Fe and FeSn, at 1.7 and 2.6 times the measured."}, "notes": ["BoltzTraP2 interpolated the bands from 2101 irreducible k-points. The sums over the Fermi surface are at 300 K, without spin–orbit coupling. The plasma frequency is Drude's, unscreened. All electrons are taken to have one mean free path λ, which isn't calculated. Correlations that make electrons heavier are left out.", "These are the figures of the magnetic order that is given, and can change much with that order.", "The remaining notes are on the crystal's structure and ground state.", "r²SCAN can give a metal moments that are too large, or that the real one lacks, and can choose the wrong order."], "structure": {"cell": {"a": 10.365, "b": 4.277, "c": 10.233, "beta": 118.26}, "sites": [["Y", "4i", 0.0096, 0, 0.3259], ["Y", "4i", 0.1903, 0, 0.1064], ["Pt", "4i", 0.269, 0, 0.6562], ["Si", "4i", 0.3596, 0, 0.4434], ["Si", "4i", 0.4874, 0, 0.114]], "relaxed_in": "r²SCAN", "starting_structure": "a calculated one from the Open Quantum Materials Database"}, "values": {"plasma_frequency_eV": 2.9, "rms_fermi_velocity_1e5_m_per_s": 3.63, "resistivity_times_mean_free_path_1e-16_ohm_m2": 24.0, "lowest_plasma_frequency_eV": 2.58, "highest_plasma_frequency_eV": 3.15, "resistivity_times_mean_free_path_along_best_axis_1e-16_ohm_m2": 21.7, "resistivity_times_mean_free_path_along_worst_axis_1e-16_ohm_m2": 29.4, "spin_polarisation_of_current_percent": 18}, "ground_state": {"method": "r²SCAN", "program": "dft", "energy_above_hull_meV_per_atom": 15, "magnetic_order": "ferromagnetic", "kind_of_order_is_decided_in_this_method": false}, "notes_on_the_results": {"notes": ["The plasma frequency is 3.15 eV along b, 2.95 at 5° from a and 2.58 at 5° from the normal to the ab plane, with a root mean square of 2.90.", "The resistivity times λ is 21.7 × 10⁻¹⁶ Ω m² at 17° from a, 22.1 along b and 29.4 at 17° from the normal to the ab plane, with a harmonic mean of 24.0.", "The mean plasma frequency is 2.23 eV for the majority spin and 1.86 eV for the minority spin, which add in squares. In these sums the two spins have 0.37 and 0.12 states per eV and atom, with root-mean-square velocities of 3.22 and 4.62 × 10⁵ m/s. With one relaxation time, the current's spin polarisation is 18%, in favour of the majority spin."]}, "run_times": {"this_property": ["r²SCAN single point with band energies, 9 runs (10 atoms, 480 k-points, spin-polarised): from 33 s (bands at 282 k-points) to 67 s (bands at 320 k-points) on 16 vCPUs (AMD EPYC), summing to 6.7 min.", "BoltzTraP2, band interpolation and Boltzmann transport, 4 runs (10 atoms, 11 bands): from 4 s (128 irreducible k-points) to 25 s (2,101 irreducible k-points) on 4 vCPUs (AMD EPYC), summing to 40 s.", "Together these used 1.8 vCPU-hours."]}}